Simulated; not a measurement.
{"formula": "Ga2AsP", "space_group": "R3m", "property": "a calculation that gave no result", "of": {"calculation": "a switching path"}, "method": {"name": "a switching path, for the crystal as relaxed in r²SCAN", "program": "The DFT code for the ground state"}, "notes": ["The remaining notes are on the crystal's structure and ground state.", "The gap in r²SCAN is typically 20 to 30% too narrow, by our tests."], "caution": "The crystal's structure or ground state is in some doubt; see the notes after the results.", "structure": {"cell": {"a": 3.93, "c": 19.261}, "sites": [["Ga", "3a", 0, 0, 0], ["Ga", "3a", 0, 0, 0.4952], ["As", "3a", 0, 0, 0.6224], ["P", "3a", 0, 0, 0.1226]], "relaxed_in": "r²SCAN", "starting_structure": "a calculated one from the Materials Project"}, "ground_state": {"method": "r²SCAN", "program": "dft", "energy_above_hull_meV_per_atom": 10, "magnetic_order": "none"}, "notes_on_the_results": {"notes": ["The polarisation would be the change from a reference, a non-polar structure halfway to the reversed crystal, and each one that DFT was given couldn't be relaxed, or changed too far as it relaxed. The search found only far references, which take a large shear, or a shift of over 1.2 Å for some atom or 0.56 Å as a root mean square. A real crystal may well not switch by so long a route.", "The remaining notes are on the crystal's structure and ground state.", "Another structure of this formula, one from Alexandria in space group I-42d, lies 6 meV per atom below the crystal."]}, "run_times": {"this_calculation": ["The learned potential PET-OMat, screening of polarisation-switching paths (4 atoms, 2 paths): 9 s on 4 vCPUs (AMD EPYC).", "r²SCAN relaxation, 5 runs (4 atoms): from 16 s (108 k-points, 15 steps) to 26 s (490 k-points, 9 steps) on 4 vCPUs (AMD EPYC), summing to 96 s.", "r²SCAN relaxation, 2 runs (4 atoms, 2,916 k-points): 15 s (7 steps) and 22 s (4 steps) on 16 vCPUs (AMD EPYC).", "Together these used 17 vCPU-minutes."]}}